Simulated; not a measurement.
{"material": "amorphous C₈₂Si₁₈ at 2.213 g/cm³", "family": "covalent amorphous films", "design": {"base": "C", "second": "Si", "second_percent": 18, "third": null, "third_percent": 0, "fourth": null, "fourth_percent": 0, "packing": 74}, "nominal_atomic_percent": {"C": 82.0, "Si": 18.0}, "method": "One cell of this glass, which learned potentials quenched from the melt and DFT then relaxed. One cell's values scatter about the glass's. Springs hindered gas molecules from forming while it was hot, and where there is Si they also hinder any O from bonding to C or H. The density is an input. So fast a quench leaves far more dangling bonds than a real film has, and the composition may really crystallise or unmix. VASP then calculated the cells in r²SCAN+rVV10 at one k-point, without spin. A cell counts as relaxed if no force is over 0.15 eV/Å. A learned potential proposes how the ions follow a strain or a field, and directions in which it slides are pinned. That can leave one cell's modulus a fifth too high. The moduli are Voigt's averages, an upper bound. Neighbours are counted within 0.4 Å of the sum of their covalent radii but not across four-membered rings, and their means are over the atoms other than hydrogen. The mean bond length averages each kind of bond's median, and leaves out bonds to hydrogen. The formation energy is from the elements' crystals and molecules, whose runs had their own cutoff and k-meshes, with no correction. The electrons' responses are plain r²SCAN's. The spectrum is of independent electrons on a finer mesh, with the empty bands raised by HSE06's shift. The index is at 633 nm, from ε∞ in a finite field, with that spectrum's dispersion. A defect's absorption can pull a cell's index below √ε∞.", "check_against_measurements": {"summary": "Against measurements on deposited films, at their measured densities, this method's mean error, and its root-mean-square error in a change, were: Young's modulus 15% high and 31% (9 cases, and 4 with no value); index 31% high and 76% (10 cases, and 7 with no value); dielectric constant κ 4% low and 23% (13 cases, and 1 with no value). Over amorphous materials of all sorts, they were 1% high and 2% for 50 bond lengths, and 1% high and 13% for 53 coordination numbers. The index did no better than predicting no change. No formation energy or thermal conductivity was compared.", "properties": {"Young's modulus": {"bar": "missed, with an error in a change of 31%, against a bar of 22% and 143% for predicting no change", "least_change_taken_as_resolved": "37%"}, "dielectric constant κ": {"bar": "missed, with an error in a change of 23%, against a bar of 15% and 40% for predicting no change", "least_change_taken_as_resolved": "27%"}, "mean bond length": {"bar": "missed, with an error in a change of 2.7% among films, against a bar of 2% and 22% for predicting no change", "least_change_taken_as_resolved": "4%"}, "mean coordination number": {"bar": "missed, with an error in a change of 13% (15% among films), against a bar of 10% and 69% for predicting no change", "least_change_taken_as_resolved": "17%"}}, "failed": {"refractive index": "an error in a change of 76%, against a bar of 3.5% and 18% for predicting no change"}}, "atoms_in_the_cell": {"C": 82, "Si": 18}, "density_g_per_cm3": 2.213, "youngs_modulus_gpa": 207.083, "mean_coordination": 3.28, "mean_bond_length_angstrom": 1.636, "formation_energy_ev_per_atom": 0.584, "pressure_gpa": -1.342, "bulk_modulus_gpa": 137.511, "shear_modulus_gpa": 82.899, "hse06_gap_between_levels_at_gamma_ev": 0.669, "failures": ["It gave no response to a field. Its gap in r²SCAN is under 0.25 eV, which is too narrow for a finite field."], "structure_from_the_learned_potential": {"cubic_cell_side_angstrom": 10.38, "positions_angstrom": {"C": [[3.596, 1.091, 0.498], [2.655, 1.166, 5.724], [8.014, 6.974, 9.95], [4.99, 7.81, 9.904], [6.134, 1.938, 10.181], [8.0, 3.93, 5.566], [1.019, 1.899, 8.954], [0.868, 6.959, 2.114], [4.118, 1.114, 5.738], [10.198, 1.335, 5.009], [4.415, 3.012, 7.509], [10.111, 4.929, 3.153], [9.82, 9.529, 6.038], [9.181, 3.417, 7.837], [4.918, 2.139, 6.3], [7.695, 9.312, 9.564], [2.002, 2.414, 5.442], [9.964, 6.71, 8.429], [6.623, 1.62, 4.434], [4.545, 10.324, 0.161], [0.689, 2.394, 4.88], [6.022, 0.254, 4.278], [1.776, 7.049, 7.498], [4.904, 0.059, 5.05], [9.504, 7.768, 7.641], [6.607, 8.611, 2.644], [2.856, 6.892, 0.709], [3.022, 8.325, 0.802], [6.046, 2.459, 5.556], [9.301, 8.728, 3.396], [8.26, 3.901, 0.537], [6.965, 4.464, 3.014], [7.463, 8.021, 8.961], [2.288, 9.15, 6.295], [6.847, 9.557, 3.624], [1.585, 0.102, 1.59], [7.297, 6.79, 0.853], [0.872, 6.201, 8.164], [5.789, 0.516, 10.213], [6.022, 8.712, 6.477], [10.231, 6.416, 2.923], [0.274, 0.174, 2.133], [5.171, 4.499, 0.287], [3.168, 6.755, 7.651], [3.448, 4.583, 5.727], [8.422, 9.455, 5.646], [9.327, 7.308, 3.587], [8.028, 7.871, 7.564], [0.347, 0.159, 5.617], [4.04, 7.741, 7.285], [5.963, 7.894, 8.828], [1.94, 2.894, 8.348], [8.416, 6.593, 4.452], [7.459, 8.866, 6.503], [1.362, 8.257, 6.89], [4.276, 4.477, 7.018], [7.856, 6.636, 5.611], [6.915, 7.767, 1.741], [9.091, 6.225, 9.463], [6.863, 10.067, 10.039], [6.423, 3.911, 5.489], [5.881, 4.381, 4.053], [2.417, 1.172, 1.358], [8.659, 3.623, 6.664], [6.853, 4.668, 8.476], [5.452, 7.925, 7.555], [6.649, 5.461, 7.402], [0.933, 8.347, 2.041], [3.577, 5.452, 8.237], [4.849, 9.253, 5.82], [2.503, 3.787, 5.204], [10.35, 8.522, 6.865], [1.78, 0.027, 5.82], [4.257, 8.849, 0.139], [3.656, 8.783, 6.42], [10.301, 9.233, 2.555], [8.27, 9.643, 4.13], [1.975, 9.051, 1.412], [1.802, 6.227, 1.318], [7.526, 6.536, 6.895], [3.202, 2.412, 8.053], [5.649, 4.955, 6.443]], "Si": [[4.221, 6.049, 10.037], [5.654, 3.406, 9.077], [8.539, 1.18, 4.121], [1.184, 3.824, 3.817], [2.656, 1.098, 9.188], [7.999, 2.059, 0.223], [6.847, 4.957, 1.213], [8.495, 4.545, 9.244], [1.463, 4.529, 0.624], [8.483, 4.774, 4.019], [9.432, 1.572, 2.038], [4.752, 5.697, 4.892], [2.464, 2.934, 1.987], [4.679, 2.786, 1.067], [5.995, 2.819, 3.023], [9.656, 1.876, 8.767], [9.855, 3.852, 1.534], [1.885, 4.735, 8.759]]}}, "structure_relaxed_by_dft": {"cubic_cell_side_angstrom": 10.38, "positions_angstrom": {"C": [[3.632, 1.057, 0.522], [2.654, 1.164, 5.698], [8.028, 6.99, 9.964], [5.026, 7.779, 9.919], [6.142, 1.925, 10.241], [8.01, 3.926, 5.623], [1.016, 1.923, 8.983], [0.825, 6.937, 2.044], [4.106, 1.13, 5.737], [10.191, 1.34, 5.012], [4.422, 3.019, 7.553], [10.111, 4.922, 3.13], [9.825, 9.504, 5.98], [9.172, 3.41, 7.905], [4.904, 2.153, 6.319], [7.722, 9.346, 9.451], [1.999, 2.421, 5.448], [9.976, 6.703, 8.418], [6.643, 1.643, 4.442], [4.57, 10.283, 0.184], [0.677, 2.405, 4.876], [6.021, 0.278, 4.255], [1.782, 7.032, 7.446], [4.896, 0.077, 5.019], [9.509, 7.744, 7.6], [6.551, 8.648, 2.615], [2.853, 6.865, 0.684], [3.029, 8.3, 0.786], [6.054, 2.471, 5.597], [9.257, 8.726, 3.349], [8.262, 3.898, 0.559], [6.989, 4.477, 3.067], [7.48, 8.009, 8.939], [2.289, 9.143, 6.249], [6.828, 9.584, 3.634], [1.604, 0.072, 1.581], [7.318, 6.805, 0.848], [0.878, 6.186, 8.131], [5.797, 0.492, 10.199], [6.027, 8.73, 6.469], [10.181, 6.402, 2.855], [0.29, 0.156, 2.15], [5.185, 4.475, 0.319], [3.17, 6.759, 7.624], [3.462, 4.572, 5.74], [8.415, 9.433, 5.606], [9.262, 7.299, 3.52], [8.041, 7.837, 7.527], [0.351, 0.148, 5.579], [4.032, 7.766, 7.28], [5.965, 7.896, 8.821], [1.916, 2.894, 8.324], [8.486, 6.619, 4.5], [7.457, 8.871, 6.487], [1.365, 8.239, 6.831], [4.265, 4.474, 7.071], [7.742, 6.656, 5.556], [6.892, 7.804, 1.734], [9.132, 6.237, 9.479], [6.881, 10.089, 9.943], [6.436, 3.902, 5.56], [5.886, 4.395, 4.104], [2.43, 1.156, 1.369], [8.672, 3.622, 6.72], [6.846, 4.714, 8.507], [5.438, 7.957, 7.56], [6.631, 5.494, 7.405], [0.899, 8.324, 1.979], [3.58, 5.449, 8.232], [4.853, 9.29, 5.81], [2.493, 3.768, 5.246], [10.353, 8.49, 6.807], [1.785, 0.016, 5.762], [4.275, 8.815, 0.15], [3.653, 8.806, 6.402], [10.289, 9.216, 2.525], [8.248, 9.622, 4.105], [1.966, 9.031, 1.379], [1.786, 6.199, 1.28], [7.494, 6.526, 6.871], [3.196, 2.407, 8.084], [5.628, 4.962, 6.463]], "Si": [[4.242, 6.013, 10.041], [5.676, 3.425, 9.111], [8.525, 1.198, 4.149], [1.183, 3.825, 3.813], [2.664, 1.19, 9.314], [7.99, 2.064, 0.305], [6.878, 4.971, 1.245], [8.502, 4.582, 9.259], [1.463, 4.487, 0.603], [8.523, 4.777, 4.079], [9.461, 1.567, 2.083], [4.731, 5.719, 4.895], [2.463, 2.923, 2.0], [4.733, 2.751, 1.122], [6.021, 2.843, 3.073], [9.637, 1.906, 8.879], [9.857, 3.836, 1.529], [1.872, 4.738, 8.734]]}}, "run_times": ["melt and quenches on learned NEPs in LAMMPS, and an anneal on PET-MAD-S 1.6, 6 runs (100 atoms): 2,780 to 2,865 s each on 4 vCPUs (Intel Xeon).", "r²SCAN+rVV10 relaxation in VASP, 4 runs (100 atoms): 242 to 678 s each on 16 vCPUs (AMD EPYC, Intel Xeon).", "a step, with no result, 3 runs: 69 to 76 s each on 16 vCPUs (AMD EPYC).", "r²SCAN+rVV10 elastic constants in VASP, 4 runs (100 atoms): 537 to 862 s each on 16 vCPUs (AMD EPYC, Intel Xeon).", "HSE06 levels in VASP, 3 runs (100 atoms): 72 to 108 s each on 16 vCPUs (AMD EPYC, Intel Xeon).", "r²SCAN optical spectrum in VASP, 3 runs (100 atoms): 278 to 399 s each on 16 vCPUs (AMD EPYC, Intel Xeon)."]}